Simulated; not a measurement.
{"formula": "AlP", "space_group": "P6_3/mmc", "property": "shifts of the vibrations at Γ with pressure", "method": {"name": "harmonic modes at Γ, from force constants by perturbation theory in r²SCAN, in cells with 2% less and more volume, with the shape and atoms relaxed", "program": "The DFT code, with our own scripts for the modes and their slopes", "known_error": "In our only test on a metal, Sb, the slope was nearly twice the measured one, while in 14 insulators without moments, half of 62 measured slopes, all under 10 cm⁻¹ per GPa, were met within 0.4."}, "notes": ["A Grüneisen parameter is −d ln ν/d ln V, and a slope is that times the frequency over the bulk modulus, both at zero pressure and 0 K.", "In our tests on 20 non-magnetic metals in r²SCAN, 1.5 times the k-points along each axis changed the highest line's Grüneisen parameter by 3% or less in 18, and by 10 and 14% in the other two.", "In our tests, two codes' Grüneisen parameters differed by up to 0.15 for lines above 170 cm⁻¹, and mostly by up to 0.4 for those from 90 to 150, and none under 90 was compared.", "The k-points can move a metal's low modes far: in our tests a denser mesh raised one by half in one metal, and made a large imaginary one real in another."], "caution": "Some of these results are doubtful; see the notes after them.", "structure": {"cell": {"a": 3.598, "c": 5.705}, "sites": [["Al", "2a", 0, 0, 0], ["P", "2c", "1/3", "2/3", 0.25]], "relaxed_in": "r²SCAN", "starting_structure": "a calculated one from the Materials Cloud three-dimensional crystals database, as copied in the data set Massive Atomic Diversity"}, "values": {"highest_mode_slope_cm-1_per_GPa": 4.4, "highest_mode_gruneisen_parameter": 1.08, "least_gruneisen_parameter_of_modes_from_50_cm-1": 1.08, "modes": [{"frequency_cm-1": 182, "symmetry": "E2u", "allowed_in": "neither Raman nor infrared", "gruneisen_parameter": 3.46, "slope_cm-1_per_GPa": 5.6, "kinetic_energy_and_motion": "Al 100%"}, {"frequency_cm-1": 225, "symmetry": "A2u", "allowed_in": "infrared", "gruneisen_parameter": 4.25, "slope_cm-1_per_GPa": 8.4, "kinetic_energy_and_motion": "Al 53%, P 47%; stretches Al–P"}, {"frequency_cm-1": 285, "symmetry": "E2g", "allowed_in": "Raman", "gruneisen_parameter": 1.44, "slope_cm-1_per_GPa": 3.6, "kinetic_energy_and_motion": "P 100%"}, {"frequency_cm-1": 326, "symmetry": "B1g", "allowed_in": "neither Raman nor infrared", "gruneisen_parameter": 1.4, "slope_cm-1_per_GPa": 4.0, "kinetic_energy_and_motion": "P 100%"}, {"frequency_cm-1": 328, "symmetry": "E1u", "allowed_in": "infrared", "gruneisen_parameter": 2.17, "slope_cm-1_per_GPa": 6.3, "kinetic_energy_and_motion": "Al 53%, P 47%; stretches Al–P"}, {"frequency_cm-1": 458, "symmetry": "B2u", "allowed_in": "neither Raman nor infrared", "gruneisen_parameter": 1.08, "slope_cm-1_per_GPa": 4.4, "kinetic_energy_and_motion": "Al 100%"}], "bulk_modulus_GPa": 113, "percent_change_of_axes_for_1_percent_of_volume": {"a": 0.34, "c": 0.32}}, "measured": ["Measured on AlP (F-43m): bulk modulus 95 GPa."], "ground_state": {"method": "r²SCAN", "program": "dft", "energy_above_hull_meV_per_atom": 309, "magnetic_order": "none"}, "notes_on_the_results": {"notes": ["If it's really a metal, free electrons largely hide the infrared lines.", "A separate calculation of its harmonic spectrum, by frozen waves, found no imaginary mode at its own wavevectors.", "The remaining notes are on the crystal's structure and ground state.", "The crystal lies 309 meV per atom above another structure of this formula, a measured one (COD 9008831) in space group F-43m."]}, "run_times": {"this_property": ["r²SCAN relaxation in a fixed cell, 5 runs (4 atoms, 4,332 k-points, 1 step): 4 to 9 s each on 16 vCPUs, summing to 33 s.", "r²SCAN DFPT Γ-point phonons with their ground state, 3 runs (4 atoms, 3,888 k-points): 59 to 71 s each on 16 vCPUs (Intel Xeon), summing to 3.3 min.", "Together these used 62 vCPU-minutes."]}}